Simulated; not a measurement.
{"property": "capture of carriers at a defect's level", "host": "wurtzite AlN", "formula": "AlN", "space_group": "P6_3mc", "defect": "O on a site of N next to Ti on a site of Al", "symbol": "O_N–Ti_Al", "level": "(+2/+1)", "series": ["Capture at the levels of O_N–Ti_Al in wurtzite AlN", "Capture at the (+2/+1) level of O_N in wurtzite AlN, alone and with a neighbouring defect", "Capture at the (+2/+1) level of Ti_Al in wurtzite AlN, alone and with a neighbouring defect"], "method": "Every value is calculated by DFT, and not measured, in our plane-wave PAW DFT code. Each is under its method's name: the screened hybrid HSE06; DD-r²SCAN, which is r²SCAN with a share of 1/ε∞ = 0.236 of unscreened exact exchange; the middle-range hybrid HISS; or plain r²SCAN, whose gap is too narrow. The cell has 160 sites, on r²SCAN's lattice, with one mean-value k-point and smooth cutoffs centred on 510 eV (HSE06 and HISS) and 540 eV (DD-r²SCAN and r²SCAN). Each charge's start came from a search of many sites, shapes and spins in r²SCAN and HSE06, on an earlier build. HSE06 relaxed those starts. To find two states that a downhill path joins, one charge's structure is then given the other charge and relaxed. Each method relaxed both states at those spins, and followed each along the line through the minima, with closed shells kept unpolarised. Lower electronic states were searched for at both minima's structures, and not at the other points. The points take a looser SCF tolerance than the default, which moved a test's energy by under 0.2 meV. Where the carrier leaves its orbital on the defect, the difference of the two curves is extended as a straight line. Levels have Kumagai and Oba's correction (Phys. Rev. B 89, 195205), and count from that method's own band edges. The ions beyond the cell are added, as a second vibration that a point charge displaces, to the relaxation energies, Huang–Rhys factors, light, barriers and cross-sections. Cross-sections follow Alkauskas, Yan and Van de Walle (Phys. Rev. B 90, 075202), on each method's anharmonic curves. All take HSE06's electron–phonon coupling with the bands within 26 meV of the edge, uncorrected for the cell's charge, and a point charge's Sommerfeld factor at HSE06's harmonic mean mass. That analysis is by our own code. There is no spin–orbit coupling, dispersion term, vibrational entropy or narrowing of the gap by vibrations.", "lab_check": {"result": "This kind missed most of the marks that were set before it was compared with measurements. Only its levels passed. The figures are HSE06's, mostly for Si, Ge and GaN, and no gate oxide or silicon nitride was checked.", "levels": "Passed in HSE06 and DD-r²SCAN, and missed in the other two. 55 of 57 were found, and missed by 0.13 eV on average (10% of the gap), and by up to 0.67. DD-r²SCAN's missed by 0.13, HISS's by 0.18 and r²SCAN's by 0.28. Differences within a host missed by 0.14 eV, which is 90% of their mean size, though those over 0.2 eV had the right sign in 93% of pairs. The only three in oxides (Ga₂O₃ and ZnO) were all about 0.4 eV too shallow (34 to 71% of their depth). HSE06's gaps of GaN and AlN are 8% too narrow, and the other hybrids' 5 to 16% too wide. Oxides' gaps may be further off.", "relaxation_energies": "Missed. 20 were too large by 0.17 eV on average (53% of the measured mean), as an offset and not a factor, and the other hybrids' were larger still. In GaN about 0.07 eV of that comes from how the measured ones are defined. Changes within a host were good to 28%, and those over 0.1 eV had the right sign in 96% of pairs. Ten phonon energies were 37% too low, largely as they leave out the ions beyond the cell.", "light": "Missed. All 16 energies were too low, by 0.45 eV on average (17%; DD-r²SCAN's missed by 12% and HISS's by 11%) and by up to 1.3 in ZnO, though changes over 0.2 eV within a host all had the right sign. Ten widths in GaN were within 11% on average, but their order was unreliable.", "cross_sections": "Missed badly. 30 of 44 got a value. The 16 that release under three times their relaxation energy were off by a median factor of 10, and by up to 10⁵. The other 14 were off by a median factor of about 6,000, and by up to 10¹⁰ or more, nearly all too low, as were all 7 at attractive centres.", "barriers": "Missed. The cross-sections' own had a value for only 11, which missed by 0.02 eV on average, or as much as their size. Of the 16 classical barriers on the curves, 8 were under 0.1 eV, and the rest were 0.12 to 2.3 eV. So a high barrier or a small cross-section here doesn't show that the real capture is slow."}, "known_error": "A random sample, of 69 levels of 25 defects, was repeated in HSE06 in a cell about twice as large, at one k-point. In gaps over 2 eV the levels moved by 0.3% of the gap on average, the relaxation energies by 1.5% of their mean and the barriers by 5% of theirs. In narrower gaps those were 1.3%, 7% and 27%, the last mostly in a few cases. Cross-sections typically moved under twofold, but at worst by over 10⁵ (in Ge). By the later, fuller set of those repeats, about one in nine distances between the minima, and one in seven Huang–Rhys factors, moved by 10% or more. Searching 26 crossings in all coordinates changed their barriers by about 20% of their mean, and lowered 5 by over 0.1 eV. In a small cell, VASP's HSE06 repeated 172 sums of the two relaxation energies to 0.3% of their mean in the wider gaps, and to 0.5% in the narrower. In one more it ended in another electronic state, and was 55% higher. A barrier that rests on an extended curve is rough. Searching 61 defects again, with three times the random moves, found a lower state at 7 of their 183 stable charges (4%).", "definitions": "Q is the mass-weighted distance along the straight line from the higher charge's minimum (x = 0) to the lower's (x = 1). A charge's relaxation energy is its energy at the other's structure above its own minimum. Its phonon energy is from the cell's curvature along Q about that minimum, and its Huang–Rhys factor counts the phonons in its relaxation. A barrier on the curves is the least classical energy at which the two states meet, with the carrier at its band's edge. Tunnelling or a crossing off the line can make a real activation energy far lower, and a repulsive centre's field adds to it. Marcus's is (released − λ)²/4λ, for the mean relaxation energy λ, where the two are within twofold. A capture is inverted if it releases more than the final charge's relaxation energy. Light's energies are vertical ones, between the level and that band's edge. They're given where they lie in the gap and both charges keep the carrier on the defect, and don't show that it glows. A width is at half height, for a Gaussian. It takes one vibration along the line for all those in the cell, and so is narrower than they would give wherever soft and stiff ones both take part. A cross-section is for direct capture by many phonons alone, into one final structure, and is the coefficient over √(3kT/m), with the density-of-states mass. It leaves out capture through excited or hydrogen-like states, other vibrations, Auger capture and light, so a real one can be far larger. The carrier is taken to be in its band, though many oxides trap holes by themselves. A host's atom between the sites, with an empty site beside it, has sometimes just swung aside by about 1 Å, with its bonds whole. A small v is a vacancy.", "notes_with_values_in_HSE06_unless_they_name_another_method": ["Some of these results are doubtful; see the notes after them."], "band_gap_eV": {"HSE06": 5.59, "DD-r²SCAN": 6.65, "HISS": 6.62, "r²SCAN": 4.91}, "level_above_valence_band_eV": {"HSE06": 2.5, "DD-r²SCAN": 2.84, "HISS": 2.6, "r²SCAN": 2.18}, "distance_between_the_minima_u½Å": {"HSE06": 1.25, "DD-r²SCAN": 1.27, "HISS": 1.25, "r²SCAN": 1.25}, "longest_move_of_an_atom_Å": {"HSE06": 0.11, "DD-r²SCAN": 0.11, "HISS": 0.11, "r²SCAN": 0.12}, "part_of_each_relaxation_energy_from_ions_beyond_the_cell_eV": 0.2, "states": [{"charge": 2, "net_spin_μB": 0, "structure_in_HSE06": "One O lies on a 4-fold site of N, with 3 Al at 1.96 to 1.99 Å and 1 Ti at 1.98 Å. One Ti lies on a 4-fold site of Al, with 3 N at 1.87 to 1.89 Å and 1 O at 1.98 Å. Those two atoms are 1.98 Å apart.", "relaxation_energy_eV": {"HSE06": 0.93, "DD-r²SCAN": 0.98, "HISS": 1.02, "r²SCAN": 0.86}, "phonon_energy_meV": {"HSE06": 66, "DD-r²SCAN": 67, "HISS": 70, "r²SCAN": 63}, "Huang_Rhys_factor": {"HSE06": 13.0, "DD-r²SCAN": 13.0, "HISS": 14.0, "r²SCAN": 12.0}}, {"charge": 1, "net_spin_μB": 1, "structure_in_HSE06": "One O lies on a 4-fold site of N, with 3 Al at 1.90 to 1.93 Å and 1 Ti at 2.09 Å. One Ti lies on a 4-fold site of Al, with 3 N at 1.94 to 2.06 Å and 1 O at 2.09 Å. Those two atoms are 2.10 Å apart.", "relaxation_energy_eV": {"HSE06": 0.95, "DD-r²SCAN": 1.0, "HISS": 1.05, "r²SCAN": 0.88}, "phonon_energy_meV": {"HSE06": 61, "DD-r²SCAN": 62, "HISS": 65, "r²SCAN": 58}, "Huang_Rhys_factor": {"HSE06": 14.0, "DD-r²SCAN": 15.0, "HISS": 15.0, "r²SCAN": 13.0}}], "electron_capture": {"reaction": "O_N–Ti_Al(+2) + e⁻ → O_N–Ti_Al(+1)", "centre": "attractive", "energy_released_eV": {"HSE06": 3.1, "DD-r²SCAN": 3.81, "HISS": 4.02, "r²SCAN": 2.72}, "barrier_rests_on_an_extended_curve_in": "HSE06, DD-r²SCAN, HISS and r²SCAN", "Marcus's_barrier_eV": {"HSE06": 1.25, "DD-r²SCAN": 2.0, "HISS": 2.15, "r²SCAN": 0.99}, "emitted_light_eV": {"HSE06": 2.15, "DD-r²SCAN": 2.81, "HISS": 2.97, "r²SCAN": 1.84}, "its_width_at_0_K_eV": {"HSE06": 0.63, "DD-r²SCAN": 0.65, "HISS": 0.67, "r²SCAN": 0.59}, "absorbed_light_that_frees_the_carrier_eV": {"HSE06": 4.03, "DD-r²SCAN": 4.79, "HISS": 5.04, "r²SCAN": 3.58}, "doubts_on_the_cross_section": "In HSE06 the capture releases over three times its relaxation energy, where one vibration gives far too little, and other routes usually take over. With the coupling at O_N–Ti_Al(+2) instead, HSE06 gives 4.9e-24 cm². An attractive centre often captures much faster through its hydrogen-like states.", "direct_multiphonon_cross_section_at_300_K_cm²": {"HSE06": 1.5e-21, "DD-r²SCAN": "under 1e-24", "HISS": "under 1e-24", "r²SCAN": 3.4e-20}, "in_HSE06": {"coupling_eV_per_u½Å": 0.064, "coupling_taken_at": "O_N–Ti_Al(+1)", "Sommerfeld_factor_at_300_K": 22.0, "coefficient_at_300_K_cm³_per_s": 3.3e-14, "cross_section_cm²": {"150 K": 1.3e-21, "450 K": 4.7e-21}, "its_activation_energy_near_300_K_eV": 0.04}}, "hole_capture": {"reaction": "O_N–Ti_Al(+1) + h⁺ → O_N–Ti_Al(+2)", "centre": "repulsive", "energy_released_eV": {"HSE06": 2.5, "DD-r²SCAN": 2.84, "HISS": 2.6, "r²SCAN": 2.18}, "Marcus's_barrier_eV": {"HSE06": 0.65, "DD-r²SCAN": 0.86, "HISS": 0.59, "r²SCAN": 0.5}, "emitted_light_eV": {"HSE06": 1.57, "DD-r²SCAN": 1.86, "HISS": 1.57, "r²SCAN": 1.32}, "its_width_at_0_K_eV": {"HSE06": 0.6, "DD-r²SCAN": 0.61, "HISS": 0.63, "r²SCAN": 0.57}, "absorbed_light_that_frees_the_carrier_eV": {"HSE06": 3.44, "DD-r²SCAN": 3.84, "HISS": 3.65, "r²SCAN": 3.06}, "direct_multiphonon_cross_section_at_300_K_cm²": {"HSE06": 1.5e-23, "DD-r²SCAN": "under 1e-24", "HISS": 3.1e-23, "r²SCAN": 1.7e-22}, "in_HSE06": {"coupling_eV_per_u½Å": 0.018, "coupling_taken_at": "O_N–Ti_Al(+2)", "Sommerfeld_factor_at_300_K": 0.0011, "coefficient_at_300_K_cm³_per_s": 1.4e-16, "cross_section_cm²": {"150 K": "under 1e-24", "450 K": 1.2e-22}, "its_activation_energy_near_300_K_eV": 0.12}}, "agreement_between_methods": {"the_level_lies": {"in the gap's lower half": "HSE06, DD-r²SCAN, HISS and r²SCAN"}, "the_lower_barrier_on_the_curves_is": {"the hole's": "HSE06, DD-r²SCAN, HISS and r²SCAN"}, "the_electron's_capture_is": {"inverted": "HSE06, DD-r²SCAN, HISS and r²SCAN"}, "the_hole's_capture_is": {"inverted": "HSE06, DD-r²SCAN, HISS and r²SCAN"}, "range_of_λ_among_the_hybrids_as_percent_of_its_mean": 10}, "atoms_in_HSE06": {"orbital_that_takes_the_carrier": "By Löwdin's projections at x = 0.5 and one k-point, which can make like atoms differ, it has 83% on Ti1 (mostly d), and 0% on the half of the atoms that is furthest from the defect.", "bonds_and_near_distances_that_change_most_Å_from_+2_to_+1": ["N3–Ti1 1.893 → 2.065", "N4–Ti1 2.969 → 2.833", "O1–Ti1 1.983 → 2.095", "Al3–O1 1.994 → 1.927", "Al5–N3 1.943 → 1.878", "N3–Al4 1.949 → 1.888"], "columns": "atom | place at x = 0, in Å from the defect's middle | move to x = 1, in Å | moments at x = 0 and 1, in μB | Bader charges likewise", "nearest_atoms": ["O1 | 0.00 -0.95 -0.29 | 0.00 -0.09 -0.03 | 0.00 0.03 | -1.67 -1.73", "Ti1 | 0.00 0.95 0.29 | 0.00 0.04 -0.10 | 0.00 0.84 | 2.14 1.86", "N1 | -1.56 1.85 -0.25 | -0.10 0.04 -0.02 | 0.00 0.00 | -2.15 -2.27", "N2 | 1.56 1.85 -0.25 | 0.10 0.04 -0.02 | 0.00 0.00 | -2.15 -2.27", "N3 | 0.00 0.94 2.18 | 0.00 0.00 0.07 | 0.00 0.03 | -2.16 -2.33", "Al1 | 1.63 -1.82 0.35 | -0.02 0.01 0.00 | 0.00 0.01 | 2.49 2.49", "Al2 | -1.63 -1.82 0.35 | 0.02 0.01 0.00 | 0.00 0.01 | 2.49 2.49", "Al3 | 0.00 -0.89 -2.28 | 0.00 -0.01 0.04 | 0.00 0.01 | 2.49 2.49", "N4 | 0.00 0.93 -2.68 | 0.00 0.00 0.04 | 0.00 0.01 | -2.48 -2.47", "Al4 | -1.59 1.86 2.84 | 0.03 -0.02 -0.01 | 0.00 0.01 | 2.48 2.48", "Al5 | 0.00 -0.88 2.86 | 0.00 0.04 -0.01 | 0.00 0.01 | 2.48 2.48"]}, "curves_in_HSE06": {"columns": "x | Q in u½Å | the cell's energy in eV above its own minimum, of O_N–Ti_Al(+2) | of O_N–Ti_Al(+1). Brackets mark a point that the curve leaves out, as one charge's electrons are changing their state there or before it, and a dash one that wasn't obtained.", "points": ["-1.61 | -2.01 | 2.625 | –", "-1.22 | -1.52 | 1.422 | –", "-0.83 | -1.03 | 0.620 | (2.570)", "-0.42 | -0.53 | 0.154 | 1.547", "0.00 | 0.00 | 0.000 | 0.747", "0.25 | 0.31 | 0.049 | 0.413", "0.50 | 0.62 | 0.192 | 0.181", "0.75 | 0.94 | 0.421 | 0.045", "1.00 | 1.25 | 0.728 | 0.000", "1.94 | 2.43 | 2.504 | 0.589", "2.47 | 3.08 | 3.855 | 1.389", "3.04 | 3.79 | 5.554 | 2.589"]}, "host_crystal": {"primitive_cell_Å": ["3.1071 0.0000 0.0000", "-1.5536 2.6908 0.0000", "0.0000 0.0000 4.9789"], "supercell_matrix": [[-4, 0, 0], [1, -2, 2], [2, 5, 0]], "nearest_image_Å": 12.4, "means_over_directions_in_r²SCAN": {"optical_permittivity": 4.24, "static_permittivity": 8.23, "mean_longitudinal_optical_phonon_meV": 113}, "masses_of_one_band_and_valley_in_HSE06": {"electron": {"density_of_states": 0.3, "harmonic_mean": 0.3}, "hole": {"density_of_states": 1.6, "harmonic_mean": 0.64}}}, "notes_on_the_results": {"notes_with_values_in_HSE06_unless_they_name_another_method": ["In the search for starts this pair at +2 lay above its separated parts at every Fermi level, so there it isn't bound, and would last only while they can't move."]}, "run_times": ["HSE06 relaxation and search for lower electronic states in our DFT code, 3 runs (160 atoms): 16 to 36 s each on one H100.", "HSE06 in our DFT code: both charges' relaxations, the points of both curves, and the searches for lower electronic states (160 atoms): 166 s on one H100.", "HSE06 relaxation of the perfect supercell, and band edges in the primitive cell, in our DFT code (160 atoms): 10 s on one H200.", "HSE06 electron–phonon couplings with the band edges in our DFT code (160 atoms): 107 s on one H100.", "DD-r²SCAN in our DFT code: both charges' relaxations, the points of both curves, and the searches for lower electronic states (160 atoms): 203 s on one H100.", "DD-r²SCAN relaxation of the perfect supercell, and band edges in the primitive cell, in our DFT code (160 atoms): 15 s on one H200.", "HISS in our DFT code: both charges' relaxations, the points of both curves, and the searches for lower electronic states (160 atoms): 275 s on one H100.", "HISS relaxation of the perfect supercell, and band edges in the primitive cell, in our DFT code (160 atoms): 26 s on one H200.", "r²SCAN in our DFT code: both charges' relaxations, the points of both curves, and the searches for lower electronic states (160 atoms): 625 s on 32 vCPUs (AMD EPYC 9755).", "r²SCAN relaxation of the perfect supercell, and band edges in the primitive cell, in our DFT code (160 atoms): 20 s on one H200."]}